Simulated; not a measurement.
{"formula": "MnC10O2N8H8", "space_group": "P-1", "property": "band gap", "method": {"name": "HSE06, without phonons or spin–orbit coupling", "program": "dft", "known_error": "In our tests on eight chalcogenides of divalent manganese, HSE06 missed the measured gap by 0.3 eV on average, and was about 1 eV too narrow in the one oxide."}, "notes": ["Whether the gap is direct is judged in the zone of the magnetic cell, which is twice as large as the crystal's primitive cell and folds its bands.", "Excitations within a partly filled d shell can absorb light far below this gap.", "The remaining notes are on the crystal's structure and ground state.", "r²SCAN+rVV10 can choose the wrong magnetic order, or give one to a crystal that really has none."], "values": {"band_gap_eV": 2.58, "gap_type": "indirect, but nearly direct", "least_direct_gap_eV": 2.59}, "structure": {"cell": {"a": 6.227, "b": 7.045, "c": 7.578, "alpha": 70.08, "beta": 81.09, "gamma": 89.63}, "sites": [["Mn", "1a", 0, 0, 0], ["C", "2i", 0.136, 0.488, 0.3414], ["C", "2i", 0.1798, 0.3936, 0.522], ["C", "2i", 0.2569, 0.8792, 0.6408], ["C", "2i", 0.2786, 0.4841, 0.1678], ["C", "2i", 0.289, 0.915, 0.3266], ["O", "2i", 0.0968, 0.3122, 0.846], ["N", "2i", 0.0483, 0.4049, 0.6781], ["N", "2i", 0.1979, 0.9095, 0.7824], ["N", "2i", 0.2563, 0.977, 0.1695], ["N", "2i", 0.3382, 0.8319, 0.4947], ["H", "2i", 0.1881, 0.4283, 0.0813], ["H", "2i", 0.4136, 0.3879, 0.2064], ["H", "2i", 0.3234, 0.3082, 0.5487], ["H", "2i", 0.342, 0.6373, 0.081]], "relaxed_in": "r²SCAN+rVV10", "starting_structure": "a measured one from the Crystallography Open Database"}, "ground_state": {"method": "r²SCAN+rVV10", "program": "dft", "energy_above_hull_meV_per_atom": 371, "band_gap_eV": 1.5, "magnetic_order": "antiferromagnetic"}, "notes_on_the_results": {"notes": ["The remaining notes are on the crystal's structure and ground state.", "Its volume ends 7% smaller than in the measured structure from which it began. The calculation leaves out thermal and zero-point expansion."]}, "run_times": {"this_property": ["HSE06 single point with band energies (58 atoms, 18 k-points, bands at 8 k-points, spin-polarised): 97 s on 32 vCPUs (AMD EPYC)."]}}